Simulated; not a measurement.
{"formula": "K3LiU2Se6", "space_group": "C2/m", "property": "electric field gradients and quadrupole couplings", "method": {"name": "r²SCAN+rVV10", "program": "dft", "known_error": "In our tests on 74 crystals, none a known magnet or with a U, 83 quadrupole couplings lay typically 10% from the measured ones, but small ones can be far off, and in four salts with nearly degenerate d orbitals Fe's Mössbauer splittings were mostly 1.6 to 3 times too large."}, "notes": ["The gradients are for atoms at rest. Vzz is the tensor's principal value of largest size. A coupling is the size of eQVzz/h, for the isotope's tabulated quadrupole moment Q (Stone, IAEA, INDC(NDS)-0833, 2021). A site's number counts its element's sites in the structure's order.", "Spin–orbit coupling is left out, which can move the gradients at and beside U. In our tests it moved some heavy elements' by next to nothing, and Bi's in Bi₂Se₃ by over half.", "The gradients are those of the magnetic state, whose order, uneven filling of the orbitals or slight distortion can give a site a gradient or an asymmetry that the structure's symmetry forbids. Where it makes a site's atoms differ, the largest is given. An NQR line leaves out the hyperfine field of that order, which would split it.", "The remaining notes are on the crystal's structure and ground state.", "A partly filled 5f shell has several states in r²SCAN, and a calculation can end in one that is up to 0.1 eV per atom above the lowest, with another gap and another ranking of the magnetic orders.", "The ground state's moments on uranium are the spins alone, without the orbital moments that spin–orbit coupling brings. The real moments on uranium, and their order, may be quite different, or they may vanish.", "r²SCAN puts the filled 5f levels of uranium too high and the empty ones too low, which can close a gap, and then makes its magnetic order unreliable.", "The ground state's two gaps alone don't show whether spin–orbit coupling has inverted the bands.", "r²SCAN+rVV10 can give a metal moments that are too large, or that the real one lacks, and can choose the wrong order."], "caution": "Some of these results are doubtful; see the notes after them.", "structure": {"cell": {"a": 7.267, "b": 12.589, "c": 7.89, "beta": 107.75}, "sites": [["K", "2a", 0, 0, 0], ["K", "4g", 0, 0.3397, 0], ["Li", "2d", 0, 0.5, 0.5], ["U", "4h", 0, 0.1672, 0.5], ["Se", "4i", 0.2239, 0, 0.704], ["Se", "8j", 0.242, 0.327, 0.7075]], "relaxed_in": "r²SCAN+rVV10", "starting_structure": "a calculated one from the Alexandria database"}, "values": {"sites": {"K1": {"Vzz_1e21_V_per_m2": -1.81, "asymmetry": 0.0, "isotope": "39K", "quadrupole_coupling_size_MHz": 2.63, "highest_NQR_line_MHz": 1.32}, "K2": {"Vzz_1e21_V_per_m2": -1.62, "asymmetry": 0.11, "isotope": "39K", "quadrupole_coupling_size_MHz": 2.36, "highest_NQR_line_MHz": 1.18}, "Li": {"Vzz_1e21_V_per_m2": 0.02}, "U": {"Vzz_1e21_V_per_m2": null}, "Se1": {"Vzz_1e21_V_per_m2": -0.84, "asymmetry": 0.14}, "Se2": {"Vzz_1e21_V_per_m2": -0.74, "asymmetry": 0.72}}}, "ground_state": {"method": "r²SCAN+rVV10", "program": "dft", "energy_above_hull_meV_per_atom": 2, "magnetic_order": "ferromagnetic", "kind_of_order_is_decided_in_this_method": false}, "notes_on_the_results": {"notes": ["In 10²¹ V/m², Vzz comes out as +2.41 (asymmetry 0.46) at U. That isn't given as a value, since the f shell may be partly filled, and this calculation can't be relied on for which of its orbitals are filled.", "At K1, K2, Se1 and Se2, a coarser mesh of k-points may change the gradient by up to a quarter, or by 0.04 × 10²¹ V/m² where it is small.", "At Li the asymmetry comes out as 0.23, with Vzz at 64° to its shortest bond (to Se), and 7Li's coupling and highest NQR line as 0.022 and 0.011 MHz. Only Vzz is given as a value, and it shows only that the gradient is near zero, since in a metal so small a one may be mostly the k-mesh's noise.", "The remaining notes are on the crystal's structure and ground state.", "The magnetic order is undecided, since the states that were compared may fill their orbitals differently.", "The gap depends on the magnetic order: on the k-points of the final runs in r²SCAN+rVV10, an order with opposed spins at +15.7 meV per U has a gap of about 0.4 eV, where the given order has none.", "The ground state's bands, in r²SCAN+rVV10, touch or overlap only slightly, and that functional can close a real gap."]}, "run_times": {"this_property": ["r²SCAN+rVV10 single point with electric field gradients, 2 runs (12 atoms, spin-polarised): 95 s (294 k-points) and 2.3 min (525 k-points) on 16 vCPUs (Intel Xeon)."]}}